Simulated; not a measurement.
{"formula": "Sc6MnPt5", "space_group": "Immm", "property": "magnetic ground state among collinear orders", "method": {"name": "r²SCAN", "program": "dft", "known_error": "On metals of V to Ni other than oxides and halides in our tests, it told rightly whether a magnet has a net moment or is an antiferromagnet in 82 of 96, made strong magnets' net moments 14% too large on average, and gave moments to 13 of 22 that have no magnetic order. Its competing phases and elements may have used any of our builds. Put on one zero, their energies agreed within 0.13 meV per atom in nine of ten, but about one magnetic run in fifty ended in another state."}, "notes": ["The moments are spins alone, and a site's is that within a sphere whose radius is about 0.4 of its atom's shortest bond.", "A label such as Sc1 counts that element's sites, in the structure's order.", "The values with spin–orbit coupling rest on a further run, with no atom moved and the spins started along c. All the others leave it out.", "Plain r²SCAN's moments in the antiferromagnetic metals that we tested were about right where the measured ones are large, but 1 to 2 μB too high where those are about 2 μB or less. Plain r²SCAN also gives moments, small or large, to many metals that have no magnetic order."], "caution": "Some of these results are doubtful; see the notes after them.", "structure": {"cell": {"a": 4.633, "b": 6.608, "c": 14.126}, "sites": [["Sc", "4g", 0, 0.2642, 0], ["Sc", "8l", 0, 0.2452, 0.3298], ["Mn", "2b", 0, 0.5, 0.5], ["Pt", "2c", 0.5, 0.5, 0], ["Pt", "4i", 0, 0, 0.1464], ["Pt", "4j", 0.5, 0, 0.3249]], "relaxed_in": "r²SCAN", "starting_structure": "a calculated one from the Alexandria database"}, "values": {"magnetic_order": "antiferromagnetic", "kind_of_order_is_decided_in_this_method": true, "net_moment_μB_per_formula_unit": 0.0, "site_moments_μB": {"Sc1": [0.04, -0.04], "Mn": [4.14, -4.14], "Pt1": [0.11, -0.11], "Pt2": [0.1, -0.1]}, "with_spin_orbit": {"sizes_of_spin_moments_μB": {"Mn": 4.15}}, "without_it_on_the_same_k_points": {"sizes_of_spin_moments_μB": {"Mn": 4.14}}, "list_of_orders": [{"order": "the ground state's order (spins opposed in none of the Mn–Mn pairs at 4.63 Å, none at 6.61 Å and all at 8.13 Å)", "energy_meV_per_magnetic_atom": -12.7}, {"order": "parallel spins", "energy_meV_per_magnetic_atom": 0}, {"order": "spins opposed in all of the Mn–Mn pairs at 4.63 Å, none at 6.61 Å and half at 8.13 Å", "energy_meV_per_magnetic_atom": 28}, {"order": "spins opposed in none of the Mn–Mn pairs at 4.63 Å, all at 6.61 Å and half at 8.13 Å", "energy_meV_per_magnetic_atom": 74}]}, "ground_state": {"method": "r²SCAN", "program": "dft", "energy_above_hull_meV_per_atom": 26}, "notes_on_the_results": {"notes": ["By their coarse meshes of k-points, the list's energies can be several meV off.", "Spins are parallel out to 8.07 Å, and opposed in all of the Mn–Mn pairs at 8.13 Å and in none at 9.27 Å. The spins form alternating (001) layers, 7.1 Å apart.", "This is the lowest state found from five collinear starts. The list's distances and energies, per Mn, are from rougher runs with fewer k-points, on the structure relaxed from parallel spins. With the two compared states relaxed and with the full k-points, this state lies 19.2 meV per Mn below parallel spins. The list leaves out further states, from +111 up."]}}